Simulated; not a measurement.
{"material": "amorphous SiO₂/largely crystalline HfO₂ with an oxide layer of 50% Dy and 50% P", "family": "dipole layers between amorphous silica and largely crystalline hafnia", "design": {"dopant": "Dy", "codopant": "P", "share": 50}, "added_cations_1e14_per_cm2": {"Dy": 3.63, "P": 3.63}, "method": "Learned potentials made this structure. NEP89 quenched the two films, and PET-MAD relaxed them, and then, with every mass set to 25 u, melted the middle of the stack at 5000 K, held it at 3200 K for 4.5 ps, cooled it to 1400 K in 9 ps and then to 100 K, and relaxed it. r²SCAN in our DFT code at 500 eV (PAW, Γ point, dipole correction) then relaxed it for up to 12 steps, towards 0.12 eV/Å. Atoms tagged 0 stayed where the potentials put them, and those tagged 2 moved as one body. The undoped stacks' and crystalline oxides' values were calculated beforehand in our DFT code, with the same PAW files. A threshold shift is the vacuum step of a blank, which is the same stack with a layer of HfO₂, less this stack's. The learned potential is poor for open 4f shells, so it melted Y in place of Dy, and only the DFT relaxation tells the two apart. There Dy is trivalent, with its 4f electrons held in the core, so their levels are left out of the gap. In trials with P alone, no chain of bonds joined the silica to the hafnia in 3 of 16 cells. The shift of such a cell is that of two separate faces with the oxide between them, and not of a bonded gate stack.", "check_against_measurements": "This method missed its check: for six elements, differences between mean shifts were 0.32 V off, where 0.25 was allowed and predicting no change gives 0.44. That supports a large change's direction, and not its size. The other quantities are unchecked. Measured with Dy alone, in other stacks: about −0.25 V from a 1 nm cap, of which an unknown share reached the interface (Van Elshocht et al., Journal of Vacuum Science and Technology B 27, 209, 2009). No measured shift was compared for P.", "limits": "There is no silicon channel, gate metal or fixed charge, and the layer was put at the interface by hand. The potentials have no explicit long-range electrostatics. PET-MAD's energies favour large dipoles more than r²SCAN's do, so it probably exaggerates differences between layers. The slab's free faces can set its gap. The melt's height is fixed by an assumed volume for each oxide, which the added thickness mostly repeats.", "note": "This is one small glass. Its step scatters from glass to glass by 0.6 to 1.2 V, depending on the layer, so only the mean of many is a prediction. A state's shares are as our DFT code divides it among the atoms, and another division would give other shares.", "caution": "Some of these results are doubtful; see the notes after them.", "zero_of_the_shifts": "The blank only adds HfO₂ to HfO₂, which should shift nothing, yet its vacuum step lies 0.26 ± 0.05 V from that of the stack with no layer, for an unknown cause. So the zero of these shifts is unsure by about that much, and those from the blank were mostly more negative than the measured ones. This layer's mean shift is negative from the blank and positive from the stack with no layer, so the calculation doesn't show which way it moves a threshold.", "threshold_shift_of_all_cells_V": {"mean": -0.204, "standard_error": 0.08, "cells": 128, "mean_from_the_stack_with_no_layer": 0.061}, "r2SCAN": {"vacuum_step_hafnia_less_silica_eV": -0.709, "slab_gap_eV": 4.304, "highest_filled_state_shares": {"O": 0.95, "Si": 0.0, "Hf": 0.04, "Dy": 0.01, "P": 0.0}, "lowest_empty_state_shares": {"O": 0.44, "Si": 0.0, "Hf": 0.55, "Dy": 0.0, "P": 0.0}, "threshold_shift_V": -1.153, "largest_force_left_eV_per_angstrom": 0.887, "dopants": {"Dy": {"effective_coordination_number": 5.05, "oxygen_bond_angstrom": 2.256, "share_of_its_oxygens_on_Si": 0.17, "share_of_its_oxygens_on_Hf": 0.61}, "P": {"effective_coordination_number": 3.93, "oxygen_bond_angstrom": 1.539, "share_of_its_oxygens_on_Si": 0.2, "share_of_its_oxygens_on_Hf": 0.4}}, "Si_O_Si_bridges": 45, "oxygens_on_one_Si": 6, "O_O_bonds": 0}, "structure_from_the_learned_potentials": {"cell_angstrom": [10.5, 10.5, 30.0], "elements": "O O O O Si O Si O O O O O Si O O Si Si Si O Si Si O O O Si O Si O O Si O O O Si O O O O O Si Si O O Si O O O O O Si Si O O O O O O Si Si O Si O O O Si Si O O Si O O Si O Hf Hf O O O O O O O O O O O O Hf O O Hf Hf O O O Hf Hf O O Hf O Hf Hf O Hf Hf Hf Hf O O Hf O Hf O O O O O O O O O O Hf O O O O Hf Hf Hf Hf O O O O Hf O Hf O O Hf O O O O Dy O O Dy Dy O O O O O O O P P O O Dy P P O O O", "tags": "010011110010000101000110111100010010000011101100100010111111000110101101212112222211122112221222111211121121112222121111211121222112122222212111111111111111111111111111", "positions_angstrom": [[7.958, 3.794, 7.784], [6.063, 8.366, 10.156], [5.118, 6.359, 5.484], [9.864, 5.05, 6.233], [2.913, 9.568, 9.795], [1.054, 2.926, 10.061], [3.47, 4.984, 10.546], [8.269, 10.038, 12.415], [9.252, 0.925, 7.935], [0.346, 1.408, 5.802], [4.457, 6.24, 10.317], [6.62, 9.999, 7.798], [1.799, 3.466, 8.746], [5.679, 4.941, 7.572], [5.818, 0.955, 5.625], [1.592, 7.204, 11.19], [1.825, 1.175, 6.48], [8.143, 8.854, 13.523], [1.164, 7.209, 6.69], [4.845, 2.131, 6.175], [5.746, 4.946, 5.94], [6.59, 3.641, 9.902], [7.248, 2.124, 12.035], [1.703, 10.051, 6.485], [5.228, 9.415, 13.239], [6.347, 6.4, 11.994], [7.927, 6.256, 11.908], [9.111, 2.869, 10.448], [5.318, 7.782, 7.813], [0.31, 5.913, 7.264], [3.46, 8.271, 6.139], [5.718, 0.047, 12.141], [8.858, 8.914, 8.964], [5.643, 9.071, 8.747], [4.67, 8.16, 12.377], [2.117, 8.838, 8.564], [7.311, 4.863, 5.475], [4.976, 3.59, 5.423], [1.847, 2.175, 7.768], [2.095, 8.552, 6.965], [9.446, 7.509, 9.536], [1.176, 6.269, 15.203], [7.551, 0.405, 10.083], [9.296, 1.217, 6.306], [0.836, 0.217, 14.571], [3.274, 3.975, 9.305], [4.357, 10.012, 9.064], [9.771, 6.56, 8.29], [8.385, 6.711, 10.436], [6.4, 3.652, 8.256], [5.002, 7.804, 6.213], [8.697, 2.614, 5.729], [2.723, 8.297, 10.875], [8.28, 0.032, 5.756], [10.175, 0.491, 10.209], [9.157, 1.209, 15.224], [2.021, 5.692, 10.82], [8.932, 0.04, 9.257], [7.193, 0.539, 11.667], [4.673, 3.638, 14.306], [6.719, 10.214, 6.16], [3.318, 1.574, 5.902], [5.481, 2.404, 7.685], [0.305, 1.784, 12.362], [10.445, 2.002, 10.804], [8.514, 4.124, 6.287], [2.492, 0.283, 10.737], [6.064, 8.851, 5.536], [7.723, 3.364, 11.077], [8.536, 7.344, 12.998], [1.253, 4.799, 7.997], [5.331, 7.311, 11.166], [6.286, 2.544, 22.753], [9.039, 9.313, 20.337], [7.751, 2.542, 24.146], [2.518, 7.62, 20.357], [2.764, 4.8, 20.365], [1.033, 6.044, 22.756], [1.033, 9.549, 22.753], [1.036, 2.547, 22.763], [9.009, 9.557, 22.555], [3.797, 7.798, 24.512], [10.329, 4.658, 20.898], [8.618, 5.468, 18.514], [2.552, 2.7, 13.285], [6.603, 4.29, 24.575], [3.76, 9.558, 22.556], [1.195, 0.982, 18.679], [4.579, 6.529, 18.459], [3.795, 4.296, 24.522], [5.173, 7.792, 23.046], [7.755, 6.041, 24.144], [0.053, 10.376, 19.977], [1.358, 7.797, 24.565], [9.011, 2.545, 22.564], [5.167, 0.794, 23.045], [3.564, 2.335, 17.005], [5.79, 6.048, 16.426], [6.29, 9.106, 16.986], [10.417, 0.797, 23.048], [5.072, 1.086, 20.91], [1.169, 6.077, 20.268], [3.521, 9.359, 20.443], [6.608, 7.792, 24.571], [4.486, 6.064, 20.427], [4.386, 9.691, 16.716], [7.756, 9.546, 24.142], [3.513, 2.716, 20.346], [4.935, 1.074, 16.386], [10.103, 7.577, 20.868], [2.505, 6.044, 24.142], [6.282, 9.544, 22.756], [2.504, 2.546, 24.15], [9.043, 4.296, 24.519], [2.265, 2.757, 18.652], [1.351, 0.794, 24.574], [9.958, 4.031, 16.299], [0.946, 5.808, 18.363], [7.345, 2.177, 17.811], [8.458, 8.59, 18.616], [9.042, 0.794, 24.52], [2.541, 0.579, 17.188], [5.12, 4.141, 20.938], [8.371, 5.33, 20.509], [6.6, 0.794, 24.571], [4.98, 7.974, 21.002], [3.793, 0.797, 24.518], [1.355, 4.298, 24.577], [10.42, 7.797, 23.043], [6.528, 2.02, 19.782], [8.843, 3.48, 17.941], [10.419, 4.294, 23.051], [6.674, 6.294, 20.085], [9.01, 6.047, 22.559], [9.047, 7.798, 24.512], [3.763, 6.042, 22.559], [2.504, 9.549, 24.14], [3.76, 2.549, 22.564], [5.167, 4.291, 23.05], [4.186, 9.52, 18.647], [6.284, 6.04, 22.76], [1.29, 4.891, 16.708], [1.937, 3.108, 15.906], [4.786, 2.594, 18.751], [10.137, 2.174, 18.456], [3.417, 5.11, 16.763], [6.976, 7.091, 18.055], [2.825, 5.24, 13.664], [1.327, 7.083, 12.844], [2.324, 0.551, 12.842], [0.236, 2.734, 14.436], [2.515, 0.778, 20.282], [10.181, 10.137, 16.83], [3.787, 7.625, 16.346], [4.006, 9.991, 14.113], [9.229, 9.21, 14.721], [4.008, 4.122, 11.848], [0.233, 7.696, 10.508], [4.37, 6.319, 16.905], [1.351, 5.814, 13.759], [0.37, 4.744, 13.382], [7.639, 0.34, 19.76], [7.868, 10.49, 17.501], [10.034, 10.448, 15.343], [3.59, 3.835, 13.342], [6.598, 8.936, 14.037], [7.864, 3.488, 20.054], [8.12, 4.646, 12.031]]}, "structure_after_r2SCAN": {"cell_angstrom": [10.5, 10.5, 30.0], "elements": "O O O O Si O Si O O O O O Si O O Si Si Si O Si Si O O O Si O Si O O Si O O O Si O O O O O Si Si O O Si O O O O O Si Si O O O O O O Si Si O Si O O O Si Si O O Si O O Si O Hf Hf O O O O O O O O O O O O Hf O O Hf Hf O O O Hf Hf O O Hf O Hf Hf O Hf Hf Hf Hf O O Hf O Hf O O O O O O O O O O Hf O O O O Hf Hf Hf Hf O O O O Hf O Hf O O Hf O O O O Dy O O Dy Dy O O O O O O O P P O O Dy P P O O O", "tags": "010011110010000101000110111100010010000011101100100010111111000110101101212112222211122112221222111211121121112222121111211121222112122222212111111111111111111111111111", "positions_angstrom": [[7.958, 3.794, 7.784], [6.128, 8.391, 10.139], [5.118, 6.359, 5.484], [9.864, 5.05, 6.233], [2.887, 9.648, 9.761], [0.968, 2.979, 10.012], [3.505, 5.082, 10.498], [8.226, 10.032, 12.376], [9.252, 0.925, 7.935], [0.346, 1.408, 5.802], [4.494, 6.315, 10.181], [6.62, 9.999, 7.798], [1.799, 3.466, 8.746], [5.679, 4.941, 7.572], [5.818, 0.955, 5.625], [1.613, 7.318, 11.167], [1.825, 1.175, 6.48], [8.03, 8.88, 13.513], [1.164, 7.209, 6.69], [4.845, 2.131, 6.175], [5.746, 4.946, 5.94], [6.523, 3.678, 9.899], [7.245, 2.127, 12.015], [1.703, 10.051, 6.485], [5.122, 9.47, 13.114], [6.343, 6.386, 11.928], [7.926, 6.253, 11.932], [9.004, 2.921, 10.318], [5.318, 7.782, 7.813], [0.31, 5.913, 7.264], [3.46, 8.271, 6.139], [5.672, 0.078, 12.032], [8.858, 8.914, 8.964], [5.643, 9.071, 8.747], [4.653, 8.158, 12.304], [2.117, 8.838, 8.564], [7.311, 4.863, 5.475], [4.976, 3.59, 5.423], [1.847, 2.175, 7.768], [2.095, 8.552, 6.965], [9.462, 7.515, 9.538], [0.917, 6.246, 15.049], [7.523, 0.425, 10.044], [9.296, 1.217, 6.306], [0.559, 0.084, 14.232], [3.257, 3.975, 9.346], [4.357, 10.012, 9.064], [9.771, 6.56, 8.29], [8.452, 6.688, 10.475], [6.4, 3.652, 8.256], [5.002, 7.804, 6.213], [8.697, 2.614, 5.729], [2.708, 8.457, 10.9], [8.28, 0.032, 5.756], [10.126, 0.518, 10.188], [8.879, 1.285, 14.848], [2.077, 5.819, 10.768], [8.901, 0.032, 9.241], [7.165, 0.543, 11.625], [4.26, 3.553, 14.358], [6.719, 10.214, 6.16], [3.318, 1.574, 5.902], [5.481, 2.404, 7.685], [0.12, 1.896, 12.255], [10.332, 2.067, 10.693], [8.514, 4.124, 6.287], [2.401, 0.426, 10.569], [6.064, 8.851, 5.536], [7.659, 3.385, 11.054], [8.454, 7.368, 13.035], [1.253, 4.799, 7.997], [5.355, 7.329, 11.113], [5.821, 3.158, 22.163], [8.634, 9.89, 19.63], [7.286, 3.156, 23.556], [2.048, 8.099, 19.849], [2.289, 5.31, 19.788], [0.568, 6.658, 22.166], [0.568, 10.163, 22.163], [0.571, 3.161, 22.173], [8.544, 10.171, 21.966], [3.332, 8.412, 23.922], [9.826, 5.236, 20.346], [8.185, 6.001, 18.033], [2.494, 2.762, 12.795], [6.138, 4.904, 23.985], [3.295, 10.172, 21.967], [0.867, 1.518, 17.968], [4.138, 6.931, 17.895], [3.33, 4.91, 23.933], [4.708, 8.406, 22.457], [7.29, 6.655, 23.555], [-0.403, 11.068, 19.306], [0.893, 8.411, 23.975], [8.546, 3.159, 21.974], [4.702, 1.408, 22.455], [3.517, 2.767, 16.339], [5.365, 6.323, 15.901], [5.696, 9.339, 16.571], [9.952, 1.411, 22.458], [4.637, 1.708, 20.325], [0.675, 6.611, 19.688], [2.972, 9.862, 19.894], [6.143, 8.406, 23.981], [3.992, 6.654, 19.86], [3.839, 10.006, 16.163], [7.29, 10.16, 23.552], [3.154, 3.304, 19.724], [4.924, 1.292, 16.159], [9.683, 8.197, 20.269], [2.04, 6.658, 23.552], [5.818, 10.158, 22.167], [2.039, 3.16, 23.56], [8.578, 4.91, 23.929], [2.078, 3.344, 17.878], [0.886, 1.408, 23.984], [9.488, 4.393, 15.791], [0.441, 6.26, 17.829], [7.111, 2.673, 17.286], [8.009, 9.149, 17.935], [8.577, 1.408, 23.93], [2.359, 1.102, 16.492], [4.674, 4.748, 20.349], [7.845, 5.874, 20.017], [6.135, 1.408, 23.981], [4.5, 8.577, 20.404], [3.328, 1.411, 23.929], [0.89, 4.912, 23.987], [9.955, 8.411, 22.453], [6.154, 2.527, 19.225], [8.48, 4.055, 17.496], [9.954, 4.908, 22.461], [6.21, 6.88, 19.53], [8.545, 6.661, 21.969], [8.582, 8.412, 23.922], [3.298, 6.656, 21.969], [2.039, 10.163, 23.55], [3.295, 3.163, 21.975], [4.702, 4.905, 22.46], [3.429, 9.81, 18.056], [5.819, 6.654, 22.17], [0.961, 4.788, 16.645], [1.473, 3.273, 15.305], [4.516, 3.144, 18.151], [10.151, 3.13, 17.916], [3.066, 5.312, 16.343], [6.547, 7.503, 17.477], [2.642, 5.266, 13.506], [1.326, 7.25, 12.794], [2.059, 0.638, 12.676], [-0.303, 3.103, 14.102], [2.114, 1.387, 19.587], [10.152, 10.649, 16.601], [3.336, 7.861, 15.748], [3.872, 10.122, 13.906], [8.953, 9.294, 14.822], [4.136, 4.353, 11.857], [0.261, 7.777, 10.45], [3.939, 6.599, 16.364], [1.187, 5.926, 13.62], [0.201, 4.99, 12.976], [7.123, 0.791, 19.126], [7.099, 10.953, 16.806], [9.836, 10.603, 15.125], [3.393, 3.911, 13.176], [6.471, 9.008, 13.952], [7.446, 4.004, 19.545], [8.078, 4.621, 12.069]]}, "notes_on_the_results": {"known_limit": "Where our DFT code holds a lanthanide's 4f shell in the core, it uses pslibrary's PAW files with an added f projector. That projector was set by agreement with VASP, so a repeat in VASP isn't wholly independent. "}, "run_times": ["melt and quench of 2 cells with the learned potential PET-MAD, 64 runs (168 atoms): 2,572 to 6,268 s each on 4 vCPUs (AMD EPYC, Intel Xeon).", "r²SCAN relaxation in our DFT code, 128 runs (168 atoms): 143 to 1,090 s each on 16 vCPUs (AMD EPYC, Intel Xeon).", "HSE06 single point in our DFT code, 4 runs (168 atoms): 658 to 1,428 s each on 16 vCPUs (AMD EPYC, Intel Xeon)."]}